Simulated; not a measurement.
{"formula": "Th2CCl3", "space_group": "C2/m", "property": "effective masses", "method": {"name": "r²SCAN+rVV10 without spin–orbit coupling or phonons, as the bare bands' conductivity masses, averaged over each edge's carriers at 300 K", "program": "The DFT code and BoltzTraP2 26.3.1"}, "notes": ["A carrier's mass is the harmonic mean over directions.", "The distance to the next band is the least at one k-point, among the states within 0.1 eV of the edge.", "Values are capped at 50 mₑ. A heavier mass is only rough, and the interpolation's noise can make it far too light.", "In reality an actinide's 5f bands are much changed by spin–orbit coupling and by correlation, which are left out, so the figures for any edge that is made of them are only a rough guide.", "Coordinates of k are in the reciprocal axes of the conventional cell."], "caution": "Some of these results are doubtful; see the notes after them.", "structure": {"cell": {"a": 15.876, "b": 4.129, "c": 10.524, "beta": 117.23}, "sites": [["Th", "4i", 0.088, 0, 0.4497], ["Th", "4i", 0.3686, 0, 0.2108], ["C", "4i", 0.079, 0, 0.6678], ["Cl", "4i", 0.1642, 0, 0.0216], ["Cl", "4i", 0.2691, 0, 0.3857], ["Cl", "4i", 0.4463, 0, 0.7714]], "relaxed_in": "r²SCAN+rVV10", "starting_structure": "a calculated one from the Alexandria database"}, "values": {"electron_mass_mₑ": 4.3, "electron_masses_by_direction_mₑ": {"at 4° from the normal to the bc plane": 2.6, "along b": 5.2, "at 4° from c": 8.6}, "electron_density_of_states_mass_mₑ": 5.4, "effective_density_of_conduction_states_at_300_K_per_cm3": 3.1e+20, "conduction_bottom_at": "near k = (1, 0.2, −0.5)", "distance_to_the_next_conduction_band_eV": 0.06, "hole_mass_mₑ": 2.4, "hole_masses_by_direction_mₑ": {"along b": 0.81, "at 6° from [10−1]": "over 50", "at 19° from [101]": "over 50"}, "hole_density_of_states_mass_mₑ": 7.2, "effective_density_of_valence_states_at_300_K_per_cm3": 4.9e+20, "valence_top_at": "zone-boundary point k = (0.5, 0.5, 0)", "distance_to_the_next_valence_band_eV": 1.92}, "ground_state": {"method": "r²SCAN+rVV10", "program": "dft", "energy_above_hull_meV_per_atom": 14, "magnetic_order": "none"}, "notes_on_the_results": {"notes": ["Holes, whose edge lies at the zone-boundary point k = (0.5, 0.5, 0): 0.81 mₑ along b, 230 at 6° from [10−1] and 320 at 19° from [101], with a harmonic mean of 2.43. Their density-of-states mass, with all bands and valleys, is 7.25 mₑ. At the edge's own wavevector, the next band lies 1.92 eV lower. Among the states within 0.1 eV of the edge, that vertical distance is no smaller.", "HSE06 puts the conduction bottom at zone-boundary point k = (0, 0, 0.5), so the electrons' masses may differ from these.", "The remaining notes are on the crystal's structure and ground state.", "In r²SCAN+rVV10, a gap as narrow as this crystal's is often half the real one, or less."], "on_the_method": {"known_error": "We have no test on bands as narrow as its electrons', whose masses depend strongly on the functional, and whose real carriers often hop as small polarons."}}, "run_times": {"this_property": ["r²SCAN+rVV10 single point with band energies, 5 runs (12 atoms, 81 k-points): from 13 s (bands at 58 k-points) to 38 s (bands at 293 k-points) on 16 vCPUs, summing to 2.0 min.", "r²SCAN+rVV10 single point with band energies (12 atoms, 81 k-points, bands at 1 k-point): 9 s on 4 vCPUs (AMD EPYC).", "BoltzTraP2, band interpolation and Boltzmann transport (12 atoms, 4 bands, 579 irreducible k-points): 6 s on 4 vCPUs (AMD EPYC).", "Together these used 34 vCPU-minutes."]}}